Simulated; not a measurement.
{"material": "amorphous Ge₂₂Se₇₈", "family": "selector and phase-change alloys", "design": {"base": "Se", "second": "Ge", "second_percent": 22, "third": null, "third_percent": 0, "fourth": null, "fourth_percent": 0}, "nominal_atomic_percent": {"Ge": 22.0, "Se": 78.0}, "method": "One cell of this glass, which learned potentials quenched from the melt and DFT then relaxed. One cell's values scatter about the glass's. The melts were cooled under a load, which was chosen to bring six trial glasses near their measured densities. So fast a quench leaves more disorder than a real glass has, and the composition may really crystallise or unmix. VASP then calculated the cells in r²SCAN+rVV10 at one k-point, without spin. A cell counts as relaxed if no force is over 0.15 eV/Å. A learned potential proposes how the ions follow a strain or a field, and directions in which it slides are pinned. That can leave one cell's modulus a fifth too high. The moduli are Voigt's averages, an upper bound. Neighbours are counted within 0.4 Å of the sum of their covalent radii but not across four-membered rings, and their means are over the atoms. The mean bond length averages each kind of bond's median. The formation energy is from the elements' crystals and molecules, whose runs had their own cutoff and k-meshes, with no correction. The electrons' responses are plain r²SCAN's. The spectrum is of independent electrons on a finer mesh, with the empty bands raised by HSE06's shift. Tauc's line is fitted where α is 100,000 to 400,000 per cm. The index is at 1550 nm, from that spectrum alone. The index leaves out the defects' absorption, below the Tauc gap or under 0.25 eV in r²SCAN. A nearly gapless cell's index can be a fifth from the others'.", "check_against_measurements": {"summary": "Against measurements on chalcogenide films and glasses, this method's mean error, and its root-mean-square error in a change, were: density 3% low and 4% (32 cases, and 1 with no value); Young's modulus 14% low and 20% (32 cases); index 7% high and 11% (18 cases); dielectric constant κ 4% high and 24% (8 cases, and 2 with no value); Tauc gap 22% low and 29% (27 cases). Over amorphous materials of all sorts, they were 1% high and 2% for 50 bond lengths, and 1% high and 13% for 53 coordination numbers. Between like materials the Tauc gap did no better than predicting no change. There were too few cases to judge dielectric constant κ. No formation energy or thermal conductivity was compared.", "properties": {"density": {"bar": "met", "least_change_taken_as_resolved": "10%"}, "Young's modulus": {"bar": "missed, with an error in a change of 20%, against a bar of 13% and 44% for predicting no change", "least_change_taken_as_resolved": "22%"}, "refractive index": {"bar": "missed, with an error in a change of 11%, against a bar of 3.5% and 22% for predicting no change", "least_change_taken_as_resolved": "13%"}, "mean bond length": {"bar": "missed, with an error in a change of 2.7% among films, against a bar of 2% and 22% for predicting no change", "least_change_taken_as_resolved": "4%"}, "mean coordination number": {"bar": "missed, with an error in a change of 13% (15% among films), against a bar of 10% and 69% for predicting no change", "least_change_taken_as_resolved": "17%"}}, "failed": {"Tauc gap, between like materials": "an error in a change of 29%, against a bar of 9% and 24% for predicting no change"}}, "atoms_in_the_cell": {"Ge": 22, "Se": 78}, "density_g_per_cm3": 4.156, "youngs_modulus_gpa": 13.54, "mean_coordination": 2.44, "mean_bond_length_angstrom": 2.379, "formation_energy_ev_per_atom": -0.108, "static_dielectric_constant": 7.754, "refractive_index": 2.467, "tauc_gap_ev": 1.726, "bulk_modulus_gpa": 10.328, "shear_modulus_gpa": 5.283, "electronic_dielectric_constant": 6.06, "hse06_gap_between_levels_at_gamma_ev": 1.996, "failures": [], "structure_from_the_learned_potential": {"cubic_cell_side_angstrom": 14.626, "positions_angstrom": {"Ge": [[14.487, 10.294, 13.64], [7.178, 9.541, 7.547], [0.457, 2.018, 2.742], [2.957, 8.34, 12.945], [7.322, 1.996, 5.013], [8.821, 3.873, 9.373], [8.727, 6.49, 0.677], [4.311, 1.267, 6.645], [6.514, 4.079, 2.112], [2.56, 9.637, 3.484], [12.635, 7.515, 3.884], [1.977, 5.144, 11.464], [9.013, 13.275, 14.396], [11.455, 10.585, 13.294], [4.188, 8.142, 6.273], [12.729, 2.069, 0.382], [13.449, 0.561, 7.964], [10.436, 1.782, 6.825], [6.136, 13.898, 12.351], [9.17, 7.247, 8.795], [12.675, 4.564, 3.161], [3.787, 6.266, 4.01]], "Se": [[10.749, 14.094, 6.168], [0.307, 2.931, 0.574], [1.977, 7.406, 2.927], [10.236, 9.191, 9.686], [10.529, 5.345, 8.539], [6.961, 1.829, 2.674], [10.611, 5.321, 14.336], [1.932, 1.754, 6.536], [12.012, 2.242, 12.757], [3.603, 6.053, 12.888], [9.037, 3.747, 11.726], [13.133, 10.014, 11.7], [12.91, 14.369, 0.778], [5.558, 3.221, 6.063], [11.462, 5.689, 4.86], [8.54, 7.868, 6.608], [8.988, 1.614, 8.696], [12.823, 9.033, 6.814], [6.789, 6.19, 13.944], [14.025, 14.154, 11.271], [2.268, 9.528, 10.979], [4.172, 4.546, 2.428], [9.373, 3.184, 5.244], [8.12, 5.689, 2.854], [8.637, 0.975, 14.08], [5.639, 7.677, 4.424], [14.384, 5.186, 12.289], [7.4, 11.889, 2.54], [12.254, 14.147, 9.729], [5.054, 9.287, 13.594], [9.489, 13.024, 2.076], [4.378, 10.512, 2.176], [13.233, 6.481, 1.847], [3.85, 13.722, 9.547], [4.517, 2.664, 12.337], [5.677, 12.547, 10.417], [2.785, 11.624, 11.933], [3.091, 6.008, 6.287], [5.118, 8.663, 8.367], [2.732, 1.436, 3.239], [9.616, 9.069, 13.148], [11.955, 10.676, 5.404], [4.307, 0.538, 13.322], [7.345, 6.707, 10.208], [14.147, 1.8, 11.869], [2.142, 14.077, 4.344], [6.823, 3.889, 14.392], [8.272, 10.503, 9.477], [1.119, 8.451, 14.437], [7.334, 14.436, 5.863], [1.947, 6.562, 9.482], [12.558, 2.697, 7.363], [6.904, 12.254, 13.899], [10.742, 12.807, 12.822], [1.129, 12.292, 13.544], [13.756, 4.513, 10.117], [14.561, 3.702, 4.304], [9.1, 8.842, 0.828], [14.434, 8.189, 5.282], [5.003, 14.12, 5.206], [1.113, 0.811, 8.594], [0.728, 11.099, 2.991], [12.768, 10.479, 0.645], [4.954, 1.073, 8.898], [8.102, 10.417, 4.176], [13.578, 0.136, 2.996], [13.106, 13.886, 6.025], [2.869, 3.07, 10.663], [8.018, 0.653, 11.836], [6.641, 11.163, 5.934], [10.217, 5.786, 12.127], [14.238, 6.556, 9.062], [5.21, 8.541, 1.185], [2.14, 12.821, 2.302], [6.734, 4.908, 8.83], [11.104, 9.337, 3.635], [11.276, 2.986, 2.065], [2.796, 9.99, 5.821]]}}, "structure_relaxed_by_dft": {"cubic_cell_side_angstrom": 14.58, "positions_angstrom": {"Ge": [[14.373, 10.245, 13.699], [7.223, 9.48, 7.523], [0.399, 1.972, 2.629], [2.976, 8.42, 12.907], [7.316, 1.866, 4.902], [8.853, 3.821, 9.299], [8.861, 6.42, 0.8], [4.295, 1.237, 6.522], [6.511, 4.011, 2.08], [2.516, 9.571, 3.55], [12.617, 7.462, 3.903], [2.113, 5.271, 11.328], [8.934, 13.307, 14.35], [11.302, 10.593, 13.452], [4.223, 8.091, 6.312], [12.621, 2.088, 0.237], [13.492, 0.468, 7.861], [10.427, 1.64, 6.814], [6.084, 13.991, 12.305], [9.253, 7.164, 8.682], [12.593, 4.533, 3.07], [3.836, 6.194, 4.042]], "Se": [[10.769, 13.842, 6.449], [0.267, 2.927, 0.478], [2.028, 7.331, 2.946], [10.335, 9.117, 9.53], [10.581, 5.233, 8.389], [6.927, 1.732, 2.563], [10.799, 5.638, 14.131], [1.952, 1.879, 6.487], [12.015, 2.32, 12.535], [3.738, 6.161, 12.767], [8.971, 3.837, 11.671], [12.923, 9.891, 11.832], [12.755, 14.339, 0.68], [5.598, 3.171, 5.957], [11.37, 5.638, 4.789], [8.535, 7.81, 6.519], [8.975, 1.532, 8.68], [12.776, 8.645, 6.976], [6.891, 6.296, 14.034], [13.953, 13.977, 11.193], [2.251, 9.685, 10.993], [4.176, 4.502, 2.426], [9.429, 2.955, 5.125], [8.159, 5.513, 2.933], [8.635, 1.067, 14.025], [5.668, 7.63, 4.453], [14.52, 5.009, 12.241], [7.388, 11.858, 2.525], [12.25, 13.968, 9.566], [5.037, 9.412, 13.616], [9.481, 13.005, 2.053], [4.296, 10.559, 2.279], [13.227, 6.485, 1.829], [3.826, 13.717, 9.528], [4.69, 2.85, 11.939], [5.619, 12.527, 10.446], [2.739, 11.741, 12.041], [3.153, 5.925, 6.324], [5.155, 8.669, 8.404], [2.66, 1.29, 3.111], [9.186, 9.484, 13.68], [11.923, 10.437, 5.76], [4.264, 0.818, 13.073], [7.409, 6.64, 10.098], [14.143, 1.677, 11.727], [1.955, 13.998, 4.318], [6.821, 3.969, 14.307], [8.343, 10.391, 9.468], [1.145, 8.442, 14.429], [7.254, 14.236, 5.705], [1.868, 6.816, 9.459], [12.53, 2.598, 7.295], [6.742, 12.408, 13.965], [10.582, 12.733, 12.706], [0.996, 12.291, 13.63], [13.834, 4.471, 10.052], [14.474, 3.637, 4.222], [9.182, 8.736, 1.319], [14.416, 7.983, 5.366], [4.932, 13.998, 5.108], [1.174, 0.876, 8.528], [0.563, 10.915, 3.158], [12.7, 10.53, 0.796], [5.008, 1.028, 8.757], [8.048, 10.352, 4.156], [13.369, 0.196, 2.907], [13.061, 13.738, 5.926], [3.054, 3.314, 10.305], [8.037, 0.695, 11.778], [6.505, 11.008, 5.887], [9.94, 6.002, 12.038], [14.092, 6.626, 9.178], [5.21, 8.639, 1.238], [1.785, 12.696, 2.293], [6.774, 4.862, 8.702], [11.114, 9.334, 3.823], [11.175, 3.026, 1.901], [2.785, 9.915, 5.882]]}}, "run_times": ["melt and quench on a learned NEP in LAMMPS, and an anneal on PET-MAD-S 1.6, 6 runs (100 atoms): 655 to 1,110 s each on 4 vCPUs (AMD EPYC, Intel Xeon).", "r²SCAN+rVV10 relaxation in VASP, 6 runs (100 atoms): 579 to 5,581 s each on 16 vCPUs (AMD EPYC, Intel Xeon).", "r²SCAN response to a field in VASP, 4 runs (100 atoms): 1,027 to 1,499 s each on 16 vCPUs (AMD EPYC, Intel Xeon).", "r²SCAN+rVV10 force constants in VASP, 4 runs (100 atoms): 448 to 564 s each on 16 vCPUs (Intel Xeon).", "r²SCAN+rVV10 elastic constants in VASP, 5 runs (100 atoms): 646 to 881 s each on 16 vCPUs (AMD EPYC, Intel Xeon).", "HSE06 levels in VASP, 4 runs (100 atoms): 151 to 216 s each on 16 vCPUs (AMD EPYC, Intel Xeon).", "r²SCAN optical spectrum in VASP, 4 runs (100 atoms): 406 to 620 s each on 16 vCPUs (AMD EPYC, Intel Xeon)."]}